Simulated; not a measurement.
{"formula": "KNaEuNbO5", "space_group": "P4/nmm", "property": "surface energy and band edges", "of": {"face": "(1 0 1)", "termination": "half a plane of Na, with 2 O at 0.84 Å beneath it as cut"}, "method": {"name": "r²SCAN on a slab, with HSE06 for the band edges that are marked so", "program": "dft", "known_error": "Magnets with a gap are untested, and on ten faces of other crystals ionisation energies were on average 0.8 eV too low in r²SCAN and 0.4 eV off in HSE06, and up to 1.7 and 1.1 too low."}, "notes": ["The slab was started in the crystal's magnetic order, and no other was tried at the face.", "Its f electrons can settle in other orbitals than the crystal's, which isn't checked directly. In our tests that moved a metal's surface energy by about 0.1 J/m², and made an oxide's far too high.", "The moments are sizes, for each element's outermost atoms, however deep those lie. Each is within a sphere whose radius is about 0.4 of its atom's shortest bond, so a change in that bond at the face changes the value by that alone.", "The cut leaves half of one plane on each side, and a face that ends in a whole plane can have very different values.", "The cut breaks 10.6 K–O (2.85 to 3.38 Å), 7.1 Eu–O (2.45 Å) and 7.1 Na–O (2.27 Å) bonds per nm², for the two new faces together.", "The slab's atoms weren't shaken in DFT, so any distortion that orders the orbitals at the face may have been missed. In our tests with a U on six faces whose ions have a choice of orbitals, shaking lowered two surface energies, by 12 and 23%.", "The slab is bare and stoichiometric. A learned potential (PET-OMat) chose its cut and starting positions, from which r²SCAN relaxed it, with its middle held. A reconstruction may have been missed.", "The remaining notes are on the crystal's structure and ground state.", "r²SCAN puts Eu's filled 4f levels too high, which narrows the gap of a compound of divalent Eu or closes it, and its volume can be 5% too small. It also binds trivalent Eu too weakly, by about 0.6 eV for each Eu atom beyond its usual error, in our test against measurement.", "Beside the open 4f shell of trivalent Ce, Eu or Yb, the gap in r²SCAN usually opens at the 4f levels, and was 4 to 8 times too narrow in our tests on five oxides.", "r²SCAN can choose the wrong magnetic order, or give one to a crystal that really has none."], "caution": "The crystal's structure or ground state is in some doubt; see the notes after the results.", "structure": {"origin_choice": 2, "cell": {"a": 5.676, "c": 8.217}, "sites": [["K", "2a", 0.75, 0.25, 0], ["Na", "2c", 0.25, 0.25, 0.2422], ["Eu", "2b", 0.75, 0.25, 0.5], ["Nb", "2c", 0.25, 0.25, 0.741], ["O", "2c", 0.25, 0.25, 0.9652], ["O", "8j", 0.0184, 0.0184, 0.6691]], "relaxed_in": "r²SCAN", "starting_structure": "a calculated one from the Materials Project", "slab": {"atoms": 90, "thickness_A": 23.4, "surface_cell": {"a": 5.68, "b": 9.99, "gamma": 90.0}}}, "values": {"surface_energy_J_per_m2": 0.64, "ionisation_energy_eV": 4.26, "electron_affinity_eV": 3.43, "ionisation_energy_hse06_eV": 5.48, "electron_affinity_hse06_eV": 1.95, "gap_at_face_eV": 0.83, "tensile_surface_stress_averaged_over_directions_N_per_m": 0.2, "outer_atoms_move_out_from_slab_middle_A": {"Na": -0.18}, "moment_within_spheres_of_topmost_atoms_μB": {"Eu": 5.99}, "their_moment_within_spheres_in_the_crystal_μB": {"Eu": 6.03}}, "ground_state": {"method": "r²SCAN", "program": "dft", "energy_above_hull_meV_per_atom": 0, "magnetic_order": "antiferromagnetic"}, "notes_on_the_results": {"notes": ["The remaining notes are on the crystal's structure and ground state.", "Its Eu has a moment of about 6 μB, which marks it as trivalent, or nearly so. The real trivalent ion has no moment in its ground state, since its orbital moment, which is left out here, cancels its spin. r²SCAN also puts its one empty majority-spin 4f level at or just above the Fermi level, which closes any real gap or makes it far too narrow."]}, "run_times": {"this_property": ["The learned potential PET-OMat, first guess at the structure, which DFT may not use (18 atoms): 10 s on 4 vCPUs (AMD EPYC).", "The learned potential PET-OMat, screening and relaxations of candidate slabs, 4 runs: from 90 s (at most 96 atoms, 1 face) to 6.0 min (at most 96 atoms, 12 faces) on 16 vCPUs (AMD EPYC), summing to 13 min.", "r²SCAN relaxation in a fixed cell, 6 runs (spin-polarised, cell with vacuum): from 60 s (36 atoms, 12 k-points, 5 steps) to 3.0 min (90 atoms, 12 k-points, 5 steps) on 16 vCPUs, summing to 11 min.", "r²SCAN single point, 9 runs (spin-polarised, cell with vacuum): from 35 s (36 atoms, 25 k-points) to 3.5 min (90 atoms, 15 k-points) on 16 vCPUs, summing to 13 min.", "r²SCAN single point, 3 runs (18 atoms, spin-polarised): from 87 s (5×5×5 k-mesh) to 2.7 min (120 k-points) on 4 vCPUs (Intel Xeon), summing to 6.5 min.", "r²SCAN single point with band energies, 3 runs (spin-polarised, cell with vacuum): from 2.5 min (54 atoms, 25 k-points, bands at 28 k-points) to 7.8 min (90 atoms, 15 k-points, bands at 18 k-points) on 16 vCPUs (Intel Xeon), summing to 13 min.", "r²SCAN single point with band energies, 2 runs (18 atoms, bands at 1 k-point, spin-polarised): 19 s (32 k-points) and 27 s (64 k-points) on 4 vCPUs (Intel Xeon).", "HSE06 single point with band energies (18 atoms, 32 k-points, bands at 1 k-point, spin-polarised): 75 s on 16 vCPUs (AMD EPYC).", "HSE06 single point, 3 runs (spin-polarised, cell with vacuum): from 1.7 min (36 atoms, 6 k-points) to 4.0 min (36 atoms, 9 k-points) on 16 vCPUs, summing to 9.5 min.", "Together these used 17 vCPU-hours.", "These runs were for 3 cuts of its faces together."]}}